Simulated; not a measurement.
{"formula": "CsK2PdF5", "space_group": "P4/mbm", "property": "lattice thermal conductivity", "of": {"temperature_K": 600}, "method": {"name": "the phonons' Boltzmann equation with three-phonon, four-phonon and isotope scattering, and wave-like tunnelling between branches, on forces from r²SCAN", "program": "The DFT code, phono3py 4.13 and FourPhonon 1.3, with our own scripts for the force constants", "known_error": "In our tests near 300 K, some in PBEsol, crystals that were too anharmonic for this method or had imaginary modes came out at 0.3 to 4 times the measured value."}, "notes": ["The crystal is taken as perfectly ordered, and any mixing of its elements on one kind of site, as in a solid solution, would usually lower the conductivity, and greatly if their masses differ widely.", "An element's sites are numbered in the order in which the structure lists them.", "Wavevectors q are in the reciprocal axes of the conventional cell.", "The remaining notes are on the crystal's structure and ground state.", "In our tests on compounds of Rh, Ir, Pd, Pt or Au with oxygen or a halogen, the gap in r²SCAN was typically 30 to 50% narrower than HSE06's, which may itself be too wide."], "caution": "Some of these results are doubtful; see the notes after them.", "values": {"conductivity_W_per_m_K": null}, "structure": {"cell": {"a": 7.317, "c": 6.211}, "sites": [["Cs", "2a", 0, 0, 0], ["K", "4h", 0.1753, 0.6753, 0.5], ["Pd", "2d", 0, 0.5, 0], ["F", "2b", 0, 0, 0.5], ["F", "8k", 0.3681, 0.8681, 0.2269]], "relaxed_in": "r²SCAN", "starting_structure": "a calculated one from the Materials Project"}, "ground_state": {"method": "r²SCAN", "program": "dft", "energy_above_hull_meV_per_atom": 0, "magnetic_order": "none"}, "notes_on_the_results": {"notes": ["The conductivity isn't settled, since in displacements as large as thermal motion's at 600 K the cubic forces are 36.4% of the harmonic ones, and we trust force constants of the lattice at rest only up to 30%. The fitted force constants give no imaginary phonon.", "Its phonons' widths are on average 25.7% of their frequencies, counting none as over 100%, where we trust this perturbation theory only up to 8%. Without four-phonon scattering, whose calculated rates are unsure once they are so high, the mean width would be 10.8%. The solution itself came to 0.46 W/(m K), as a mean over directions. That and the figures below may be far off, and count as no values. In our tests, crystals that were too anharmonic mostly came out at 0.4 to 0.9 times their measured conductivities, but CuI at 4 times. The force constants were fitted to the forces in 66 randomly displaced supercells, with Born charges found by perturbation theory with r²SCAN.", "By direction, the solution came to 0.43 W/(m K) in the plane of a and b, and 0.53 along c.", "The heat capacity is 2.18 MJ/(m³ K). In displacements as large as classical thermal motion's, the cubic forces are 36% of the harmonic ones. The strongest bonds set that figure, which says little of a loosely held atom. Over all the modes, most of which carry little heat, the phonons' widths are on average 25.7% of their frequencies, and would be 10.8% without four-phonon scattering. Four-phonon collisions make 27% of the scattering of those that carry the heat.", "Half of the heat is carried by phonons below 36 cm⁻¹, and nine tenths below 149, in a spectrum that reaches 571 and whose widest gap runs from 259 to 477. Half is carried by free paths of over 2.3 nm, in modes that hold 0.76% of the heat capacity. Half is carried by phonons that are faster than 1.8 km/s, and half by those that live longer than 1.2 ps. These medians follow whichever modes still carry the heat, so more scattering can raise them.", "By frequency, in steps of 25 cm⁻¹ from zero, the shares of the heat are 29, 43, 10, 3, 2, 3, 3, 1 and 1%, with 5% above 225. By branch, counted from the lowest at each wavevector, the first 6 carry 23, 21, 28, 2, 3 and 2%, and the other 48 together 22%.", "These are the 8 modes with the largest shares of the heat on this mesh of 441 wavevectors, each with its number of equivalent wavevectors, its frequency, speed and lifetime, and their joint share: branch 3 at q = (1/7, 0, 0), ×4, 22 cm⁻¹, 3.3 km/s, 4.9 ps, 6.5%; branch 3 at q = (1/7, 0, 1/9), ×8, 32 cm⁻¹, 3.3 km/s, 1.9 ps, 4.4%; branch 3 at q = (0, 0, 1/9), ×2, 22 cm⁻¹, 3.5 km/s, 5.9 ps, 4.1%; branch 3 at q = (1/7, 1/7, 0), ×4, 31 cm⁻¹, 3.1 km/s, 3.0 ps, 3.0%; branch 1 at q = (1/7, 0, 0), ×4, 12 cm⁻¹, 1.9 km/s, 6.6 ps, 2.8%; branch 2 at q = (1/7, 0, 0), ×4, 14 cm⁻¹, 2.1 km/s, 4.9 ps, 2.7%; branch 3 at q = (1/7, 1/7, 1/9), ×8, 38 cm⁻¹, 3.0 km/s, 1.5 ps, 2.5%; branch 2 at q = (1/7, 0, 1/9), ×8, 18 cm⁻¹, 1.9 km/s, 3.2 ps, 2.4%. The modes nearest Γ also stand for the longer waves that the mesh misses, so their shares, and those of the lowest frequencies, depend on the mesh. The four-phonon rates are sampled at random, so the lifetime and share of a mode that is scattered mostly that way can be far off.", "It would be 21% higher without four-phonon scattering, the same with one isotope of each element, and the same by relaxation times. Tunnelling between modes gives 62% of it, or 0.29 W/(m K), which is left out of the shares of the heat above. Our own correction for the longest sound waves, which phono3py's mesh samples poorly, gives 6% of the conductivity. In grains of 100 nm, whose walls scatter every phonon, it is 0.46 W/(m K), or 100% as much. That includes 0.29 W/(m K) of tunnelling, which was calculated again with the walls' scattering added to the modes' widths. Of the heat in those grains, tunnelling aside, half is carried below 38 cm⁻¹ and nine tenths below 155, and the lowest three branches carry 71%. With tunnelling, the conductivity within such a grain is 0.42 W/(m K) along a, 0.42 along b and 0.52 along c. Tunnelling isn't calculated again for the mean values without four-phonon scattering and with one isotope of each element, but is held at 0.29 W/(m K).", "By the fitted force constants, the lowest optical mode at Γ is 54 cm⁻¹, moving the atoms mostly perpendicular to c, with 67% of its kinetic energy on Cs, 20% on Pd and 12% on F (10% on F2); and the lowest mode of the waves that double the cell, at X, is 39 cm⁻¹, moving the atoms mostly perpendicular to c, with 47% of its kinetic energy on Cs, 23% on Pd, 19% on F (16% on F2) and 11% on K. Under 40 cm⁻¹ the fit can be off by tens of cm⁻¹, and can hide a weak instability. A mode can be low because its atoms are heavy, so these shares needn't show which atom is held most loosely.", "At 600 K its phonons are strongly damped. Heat then also shifts their frequencies, which is left out, and can change the value by a third or more.", "A separate calculation of its harmonic spectrum, by frozen waves, found no imaginary mode at its own wavevectors."]}, "run_times": {"this_property": ["Drawing of randomly displaced supercells: 1 s on 4 vCPUs (AMD EPYC).", "r²SCAN single point, 54 runs: from 7 s (72 atoms, 4 k-points) to 34 s (90 atoms, 2×2×2 k-mesh) on 16 vCPUs (AMD EPYC), summing to 13 min.", "r²SCAN single point, 16 runs: from 19 s to 23 s (both of those: 54 atoms, 4 k-points) on 4 vCPUs (AMD EPYC), summing to 5.8 min.", "r²SCAN DFPT permittivity and Born charges with their ground state (18 atoms, 48 k-points, further k-points of its own for the field's response): 18 s on 16 vCPUs (AMD EPYC).", "phono3py and FourPhonon, phonon Boltzmann transport with three-phonon scattering and randomly sampled four-phonon processes, after a fit of force constants to given forces (18 atoms, 441 three-phonon q-points): 3.8 min on 16 vCPUs (AMD EPYC).", "Together these used 4.9 vCPU-hours."]}}